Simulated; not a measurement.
{"formula": "Pr2TiO5", "space_group": "Pnma", "property": "surface energy and band edges", "of": {"face": "(1 1 0)", "termination": "2 O (out of 3 O), with O (out of 3 O) at 0.16 Å and Ti at 0.30 Å beneath it as cut"}, "method": {"name": "r²SCAN on a slab, with HSE06 for the band edges that are marked so", "program": "our DFT code", "known_error": "In our tests on ten faces, ionisation energies were on average 0.4 eV off in HSE06 and 0.8 in r²SCAN, and up to 1.1 and 1.7 too low (MgO), and seven faces' affinities 0.3 and 0.4 eV off on average, and up to 0.9 and 1.2; the surface energy is untested."}, "notes": ["The cut isn't flat, but goes round some atoms.", "The cut breaks 12.0 Pr–O (2.39 to 2.49 Å) and 3.0 Ti–O (2.02 Å) bonds per nm², for the two new faces together.", "The band edges leave out the 4f levels of Pr, which may really lie in the gap and set the ionisation energy or the affinity.", "The slab is bare and stoichiometric. A learned potential (PET-OMat) chose its cut and starting positions, from which r²SCAN relaxed it, with its middle held. A reconstruction may have been missed.", "The remaining notes are on the crystal's structure and ground state.", "Pr is calculated as trivalent, with its 4f electrons held in the core, so their moment and levels are left out. Its PAW file is pslibrary's, regenerated with an added f projector that was set by agreement with VASP.", "Pr's filled 4f level can really lie above the anions' bands, and narrow the gap greatly.", "The gap in r²SCAN is usually too narrow, unless a real 4f level lies inside it."], "structure": {"cell": {"a": 10.866, "b": 3.878, "c": 11.531}, "sites": [["Pr", "4c", 0.1031, 0.25, 0.2186], ["Pr", "4c", 0.138, 0.25, 0.5562], ["Ti", "4c", 0.1852, 0.25, 0.8744], ["O", "4c", 0.0264, 0.25, 0.8392], ["O", "4c", 0.2229, 0.25, 0.0338], ["O", "4c", 0.2641, 0.25, 0.3772], ["O", "4c", 0.2695, 0.25, 0.7299], ["O", "4c", 0.4907, 0.25, 0.1036]], "relaxed_in": "r²SCAN", "starting_structure": "a calculated one from the Materials Project", "slab": {"atoms": 160, "thickness_A": 18.3, "surface_cell": {"a": 11.54, "b": 11.53, "gamma": 90.0}}}, "values": {"surface_energy_J_per_m2": 0.94, "ionisation_energy_eV": 5.75, "electron_affinity_eV": 1.89, "ionisation_energy_hse06_eV": 6.46, "electron_affinity_hse06_eV": 1.3, "gap_at_face_eV": 3.87, "tensile_surface_stress_averaged_over_directions_N_per_m": 1.3, "outer_atoms_move_out_from_slab_middle_A": {"O": {"least": -0.11, "greatest": 0.05}}}, "ground_state": {"method": "r²SCAN", "program": "our DFT code", "energy_above_hull_meV_per_atom": 0, "magnetic_order_without_4f_moments": "none"}, "notes_on_the_results": {"notes": ["Another cut of this face gives 0.93 J/m²."]}, "run_times": {"this_property": ["The learned potential PET-OMat, first guess at the structure, which DFT may not use (32 atoms): 16 s on 4 vCPUs (AMD EPYC).", "The learned potential PET-OMat, screening and relaxations of candidate slabs, 4 runs: from 2.2 min (at most 128 atoms, 1 face) to 19 min (at most 128 atoms, 14 faces) on 16 vCPUs, summing to 29 min.", "Our DFT code, r²SCAN relaxation in a fixed cell, 8 runs (cell with vacuum): from 22 s (32 atoms, 10 k-points, 7 steps) to 6.2 min (192 atoms, 4 k-points, 7 steps) on 16 vCPUs, summing to 18 min.", "Our DFT code, r²SCAN single point, 6 runs: from 20 s (32 atoms, 28 k-points) to 5.0 min (128 atoms, 4 k-points, cell with vacuum) on 4 vCPUs, summing to 8.2 min.", "Our DFT code, r²SCAN single point, 9 runs (cell with vacuum): from 35 s (128 atoms, 2 k-points) to 3.1 min (192 atoms, 4 k-points) on 16 vCPUs (Intel Xeon), summing to 12 min.", "Our DFT code, r²SCAN single point with band energies, 4 runs (cell with vacuum): from 2.3 min (64 atoms, 12 k-points, bands at 21 k-points) to 8.9 min (160 atoms, 4 k-points, bands at 12 k-points) on 16 vCPUs (Intel Xeon), summing to 21 min.", "Our DFT code, r²SCAN single point with band energies, 2 runs (32 atoms, bands at 1 k-point): 27 s (12 k-points) and 36 s (24 k-points) on 4 vCPUs (Intel Xeon).", "Our DFT code, HSE06 single point with band energies (32 atoms, 12 k-points, bands at 2 k-points): 4.5 min on 16 vCPUs (Intel Xeon).", "Our DFT code, HSE06 single point, 3 runs (cell with vacuum): from 96 min (128 atoms, 2 k-points) to 2.0 h (96 atoms, 4 k-points) on 32 vCPUs (Intel Xeon), summing to 5.5 h.", "Our DFT code, HSE06 single point (32 atoms, 8 k-points, cell with vacuum): 9.8 min on 16 vCPUs (Intel Xeon).", "Together these used 203 vCPU-hours.", "These runs were for 4 cuts of its faces together."]}}